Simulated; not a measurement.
{"case": "B in place of Si at the interface of TiSi(001) on Si(111)", "method": "The results below are calculated by density functional theory, and not measured. Each follows the name of its functional. The learned potential PET-MAD relaxed 236 starting structures. From its lowest and displacements of the best, r²SCAN in our DFT code (PAW, 500 eV, Gaussian smearing of 0.1 eV) relaxed 27 to 0.02 eV/Å on a shifted 3×3 k-mesh, and gave the listed sites' values on 6×6. The slab has a dipole correction. Its two ends are held, at the distance that PET-MAD's relaxation or else the clean cell gave, unless r²SCAN's stress across it was over 0.3 GPa and so reset that. HSE06, also in our DFT code, ran on the whole cell at r²SCAN's structures. Its value is its difference from r²SCAN on 4×4, added to r²SCAN's. Taking that on 3×3 instead moves the energies and shifts that are given by up to 0.02 eV. For 2 of HSE06's sites our DFT code warned that a state with a gap or unpaired electrons might lie lower, which wasn't pursued. Band edges are the bulk crystal's in the same functional, placed in the cell by the potential at its atoms. For the lower density, only each region's lowest site, and any undistorted rival of a distorted one, were relaxed again by r²SCAN in a wider cell, with spin where they had it and values on 3×3. The meshes leave a change of under about 0.03 eV between the densities unresolved. A site has spin only where a moment is given. Nothing has spin–orbit coupling.", "check_against_measurements": "This method failed its check against measurements: r²SCAN missed 14 segregation and partition energies at silicides and germanides by 0.46 eV (root mean square), against 0.28 eV for guessing zero, though nearly all of those rest on one study each and about half weren't at equilibrium. Its shifts at the lowest site missed 22 measured changes in the effective barrier, mostly at unknown densities of dopant, by 0.26 eV, against 0.29 eV for guessing no change, and had the right sign for only 11 of the 15 that were 0.1 eV or more. No measurement tested the segregation energy from the semiconductor's interior, which site is lowest, the barriers themselves, or any value in HSE06 or at the lower density.", "numerical_checks": "In 24 cases at contacts, r²SCAN single points in VASP came within 0.08 eV of our DFT code's for one segregation energy each and any shift, and a finer k-mesh moved those by up to 0.04 eV. A longer search found no lower site for that energy but for a form of Se in Si that only a dense sheet can take. A slab thinner by a fifth moved four dopants' energies at one contact by up to 0.07 eV from the semiconductor's interior and 0.13 eV from the metal's.", "limits": "This is one ordered interface at 0 K, with one dopant atom in each cell. It has no steps, dislocations, vacancies, clusters or second phases, which can dominate a real sample, and nothing tests whether so much of the dopant would dissolve.", "interface": "Calculated figures here are r²SCAN's, unless another method is named. TiSi (FeB type, space group Pnma, with a = 6.51, b = 3.63 and c = 4.99 Å before straining) is laid with its (001) face on Si(111), and its [0 1 0] direction along the semiconductor's [1 0 −1]. The semiconductor has r²SCAN's own lattice, and the contact is strained to fit it, by +6.0% along that direction and +2.5% across it. That leaves it under a mean tension of 7.7 GPa, which a relaxed film lacks. That stress lowers a dopant's energy inside the contact by about 0.24 eV for each 5 Å³ that it adds, and does the opposite for one that shrinks the crystal. This orientation was picked because it fits a small cell, and needn't be the one in which a real film grows. The Si ends in a plane of 4 Si. The next plane has 2 Ti and 2 Si, and the one over it 2 Ti and 2 Si. The bonds from the semiconductor to the contact, up to 1.2 times the sum of the covalent radii, are 10 Si–Ti of 2.65 to 2.97 Å and 2 Si–Si of 2.34 Å. The slab has 29 Å of the semiconductor under 16 Å of the contact. The contact's far face is held on the strained crystal's sites, and is bare. Hydrogen closes every bond of the semiconductor's far face. The learned potential PET-MAD searched over where each crystal ends and how the two lie, with single atoms of Ti and Si added or removed, and r²SCAN relaxed 4 of its lowest structures. The lowest of those was taken. Short anneals with that potential then found no lower arrangement of the same atoms. The search may have missed a lower structure, and kept only abrupt ones, so any mixing or further reaction of the two crystals is left out. The structure wasn't compared with a measured one.", "definitions": "The segregation energy is that of the cell with B on the lowest site found at the interface, less that with it on the lowest found in one side's interior, both in place of Si. It is negative where the dopant prefers the interface, which reaches from about 4.4 Å under the boundary to 3.8 Å over it. The boundary is the height at which Si, below, meets TiSi. The energies in sites count from that lowest site at the interface. Every cell is neutral and has one dopant, so in an interior too the dopants form a sheet. Its carriers can pass to the other side, 1 to 2 nm away, so that reference isn't a bulk crystal's at a set Fermi level. The shift is the doped cell's barrier for electrons less the clean cell's, from the electrostatic potential at the deep atoms of each side, so that it includes any band bending in the first 1 to 2 nm. The barrier for holes changes by as much the other way. A barrier lies between the Fermi level and a band edge of bulk Si, and is negative where the Fermi level is in that band. B was also tried in place of Ti or as an interstitial, with DFT only where the potential put that near the lowest. Sites that replace different atoms are compared at the chemical potentials that the crystals Si and TiSi set.", "warnings": ["In r²SCAN the fit leaves TiSi under a mean tension of 7.7 GPa, which can move a misfitting dopant's energy there by tenths of an eV from a relaxed film's.", "Some of these results are doubtful; see the notes after them."], "dopant_density_in_1e14_per_cm2": 1.95, "segregation_energy_eV": {"from the interior of Si": {"r2SCAN": -0.7, "HSE06": -0.87}, "from the interior of TiSi": {"r2SCAN": -0.73, "HSE06": -0.74}}, "electron_barrier_shift_eV": {"r2SCAN": 0.41, "HSE06": 0.51}, "lowest_site_at_the_interface": {"relaxed_in": "r2SCAN", "place": "the second atomic layer of Si", "sort": "in place of Si", "height_over_the_boundary_A": -1.7, "neighbours": "4 Si at 2.10 to 2.22 Å and 1 Ti at 2.37 Å", "replaces_atom": 71}, "partition_energy_eV": {"inside TiSi less inside Si": {"r2SCAN": 0.03, "HSE06": -0.13}}, "barriers_eV": {"r2SCAN": {"clean": {"for electrons": 0.24, "for holes": 0.53}, "doped": {"for electrons": 0.65, "for holes": 0.12}}, "HSE06": {"clean": {"for electrons": 0.35, "for holes": 0.8}, "doped": {"for electrons": 0.86, "for holes": 0.29}}}, "at_a_lower_density_in_r2SCAN": {"dopant_density_in_1e14_per_cm2": 0.49, "segregation_energy_eV": {"from the interior of Si": -0.43, "from the interior of TiSi": -0.81}, "electron_barrier_shift_eV": 0.12, "neighbours_at_the_interface": "4 Si at 2.11 to 2.20 Å and 1 Ti at 2.41 Å"}, "over_all_sorts_of_site_in_r2SCAN": {"lowest_sort": {"at the interface": "in place of Si", "inside Si": "in place of Si", "inside TiSi": "as an interstitial"}, "segregation_energy_eV": {"from the interior of Si": -0.7, "from the interior of TiSi": -0.3}, "electron_barrier_shift_eV": 0.41}, "sites": [{"relaxed_in": "r2SCAN", "place": "the interior of Si", "sort": "in place of Si", "height_over_the_boundary_A": -14.4, "neighbours": "4 Si at 2.07 to 2.13 Å", "replaces_atom": 36, "counts_as_the_interface": false, "energy_eV": {"r2SCAN": 0.7, "HSE06": 0.87}, "raises_the_upper_ends_levels_against_the_lowers_by_eV": {"r2SCAN": -0.6}}, {"relaxed_in": "r2SCAN", "place": "the sixth atomic layer of Si", "sort": "in place of Si", "height_over_the_boundary_A": -8.1, "neighbours": "4 Si at 2.06 to 2.12 Å", "replaces_atom": 49, "counts_as_the_interface": false, "energy_eV": {"r2SCAN": 0.55}, "raises_the_upper_ends_levels_against_the_lowers_by_eV": {"r2SCAN": -0.56}}, {"relaxed_in": "r2SCAN", "place": "the third atomic layer of Si", "sort": "in place of Si", "height_over_the_boundary_A": -4.1, "neighbours": "4 Si at 2.05 to 2.12 Å", "replaces_atom": 74, "counts_as_the_interface": true, "energy_eV": {"r2SCAN": 0.34, "HSE06": 0.38}, "electron_barrier_shift_eV": {"r2SCAN": 0.54, "HSE06": 0.78}}, {"relaxed_in": "r2SCAN", "place": "the second atomic layer of Si", "sort": "in place of Si", "height_over_the_boundary_A": -1.7, "neighbours": "4 Si at 2.10 to 2.22 Å and 1 Ti at 2.37 Å", "replaces_atom": 71, "counts_as_the_interface": true, "energy_eV": {"r2SCAN": 0.0, "HSE06": 0.0}, "electron_barrier_shift_eV": {"r2SCAN": 0.41, "HSE06": 0.51}}, {"relaxed_in": "r2SCAN", "place": "the first atomic layer of Si", "sort": "in place of Si", "height_over_the_boundary_A": -1.0, "neighbours": "4 Si at 2.06 to 2.18 Å and 2 Ti at 2.79 to 2.80 Å", "replaces_atom": 72, "counts_as_the_interface": true, "energy_eV": {"r2SCAN": 0.14, "HSE06": 0.13}, "electron_barrier_shift_eV": {"r2SCAN": 0.3, "HSE06": 0.37}}, {"relaxed_in": "r2SCAN", "place": "the first atomic layer of TiSi", "sort": "in place of Si", "height_over_the_boundary_A": 1.2, "neighbours": "1 Si at 2.02 Å and 5 Ti at 2.24 to 2.47 Å", "replaces_atom": 90, "counts_as_the_interface": true, "energy_eV": {"r2SCAN": 0.24}, "electron_barrier_shift_eV": {"r2SCAN": 0.09}}, {"relaxed_in": "r2SCAN", "place": "the interior of TiSi", "sort": "as an interstitial", "height_over_the_boundary_A": 7.9, "neighbours": "2 Si at 1.98 to 2.00 Å and 5 Ti at 2.16 to 2.76 Å", "counts_as_the_interface": false, "energy_eV": {"r2SCAN": 0.3}}, {"relaxed_in": "r2SCAN", "place": "the interior of TiSi", "sort": "in place of Si", "height_over_the_boundary_A": 8.1, "neighbours": "2 Si at 2.29 Å and 7 Ti at 2.50 to 2.64 Å", "replaces_atom": 108, "counts_as_the_interface": false, "energy_eV": {"r2SCAN": 0.73, "HSE06": 0.74}}, {"relaxed_in": "r2SCAN", "place": "the interior of TiSi", "sort": "as an interstitial", "height_over_the_boundary_A": 10.3, "neighbours": "2 Si at 1.98 to 2.00 Å and 4 Ti at 2.16 to 2.46 Å", "counts_as_the_interface": false, "energy_eV": {"r2SCAN": 0.34}}], "change_in_an_electrons_potential_energy": {"about": "In r²SCAN, with the dopant on that lowest site: the median over the other atoms in slices of 4 Å, against the deep atoms of Si.", "height_over_the_boundary_A": [-30, -27, -22, -18, -14, -10, -5, -1, 2, 6, 10, 14, 17], "eV": [0.0, 0.0, 0.0, 0.0, 0.0, 0.02, 0.03, -0.19, -0.37, -0.39, -0.41, -0.41, -0.41]}, "structures": {"about": "Cartesian positions in Å, both relaxed in r²SCAN. The doped one has the lowest site at the interface, and began from PET-MAD's relaxed structure. Atoms count from 1.", "cell": [[7.6993, 0.0, 0.0], [-3.8496, 6.6678, 0.0], [0.0, 0.0, 61.125]], "boundary_z": 38.04, "held_atoms": [1, 2, 8, 9, 15, 16, 22, 23, 29, 30, 31, 32, 119, 120, 121, 122, 137, 138, 139, 140], "clean": ["Si -1.911 3.332 7.995", "Si 0.014 4.444 8.755", "Si 0.013 4.444 11.110", "Si 1.937 5.555 11.896", "Si 1.936 5.555 14.253", "Si -3.839 6.666 15.039", "Si -3.840 6.666 17.397", "Si -3.835 6.666 7.995", "Si 1.939 1.110 8.755", "Si 1.938 1.110 11.110", "Si 3.862 2.221 11.897", "Si 3.861 2.221 14.253", "Si -1.914 3.333 15.040", "Si -1.915 3.333 17.397", "Si 1.939 3.333 7.995", "Si 3.864 4.444 8.755", "Si 3.862 4.443 11.110", "Si -1.913 5.555 11.896", "Si -1.914 5.555 14.253", "Si 0.011 6.666 15.040", "Si 0.010 6.666 17.397", "Si 0.014 6.666 7.995", "Si 5.788 1.110 8.754", "Si 5.787 1.110 11.109", "Si 0.012 2.221 11.896", "Si 0.011 2.221 14.253", "Si 1.935 3.333 15.039", "Si 1.934 3.333 17.397", "H -1.911 3.333 6.500", "H -3.835 6.666 6.500", "H 1.939 3.333 6.500", "H 0.014 6.666 6.500", "Si 1.934 1.110 18.183", "Si 1.933 1.110 20.540", "Si 3.857 2.221 21.327", "Si 3.856 2.220 23.685", "Si -1.919 3.334 24.468", "Si -1.919 3.334 26.824", "Si 0.005 4.440 27.617", "Si 0.004 4.436 29.976", "Si 1.928 5.563 30.738", "Si 0.009 4.444 18.184", "Si 0.008 4.444 20.542", "Si 1.932 5.556 21.327", "Si 1.931 5.556 23.684", "Si -3.844 6.666 24.474", "Si -3.844 6.665 26.832", "Si 1.929 1.114 27.612", "Si 1.929 1.118 29.968", "Si 3.854 2.213 30.777", "Si 5.783 1.110 18.183", "Si 5.782 1.110 20.540", "Si 0.007 2.221 21.327", "Si 0.006 2.220 23.685", "Si 1.931 3.334 24.468", "Si 1.930 3.334 26.824", "Si 3.854 4.440 27.617", "Si 3.854 4.436 29.976", "Si -1.921 5.563 30.738", "Si 3.859 4.444 18.184", "Si 3.858 4.444 20.541", "Si -1.917 5.556 21.327", "Si -1.918 5.556 23.684", "Si 0.006 6.666 24.474", "Si 0.005 6.665 26.832", "Si 5.779 1.114 27.612", "Si 5.779 1.118 29.968", "Si 0.004 2.213 30.777", "Si 1.928 5.552 33.089", "Si 3.853 6.650 33.889", "Si 3.854 6.508 36.248", "Si 1.929 1.112 36.905", "Si 3.853 2.230 33.144", "Si -1.921 3.356 33.908", "Si -1.919 3.413 36.254", "Si 0.005 4.318 37.330", "Si -1.921 5.552 33.089", "Si 0.003 6.650 33.889", "Si 0.005 6.508 36.248", "Si 5.778 1.112 36.905", "Si 0.004 2.230 33.144", "Si 1.928 3.356 33.908", "Si 1.931 3.412 36.254", "Si 3.854 4.318 37.329", "Ti 3.850 0.191 38.874", "Ti 1.938 0.978 41.368", "Ti 1.942 4.368 42.406", "Ti 3.853 3.527 39.925", "Si 0.012 5.848 41.343", "Si 1.928 2.022 39.066", "Si 1.931 5.351 39.881", "Si 3.861 2.545 42.335", "Ti 3.857 0.167 43.737", "Si 1.935 2.013 43.801", "Ti 0.000 0.191 38.874", "Ti 5.788 0.978 41.368", "Ti -1.908 4.368 42.406", "Ti 0.004 3.527 39.925", "Si 3.862 5.848 41.343", "Si 5.778 2.022 39.066", "Si -1.918 5.351 39.881", "Si 0.011 2.545 42.335", "Ti 0.007 0.167 43.737", "Si 5.784 2.013 43.801", "Ti 1.942 1.039 46.177", "Ti 1.941 4.378 47.307", "Ti 3.857 3.505 44.856", "Si 0.013 5.871 46.235", "Si 1.935 5.334 44.803", "Si 3.862 2.540 47.241", "Ti 3.855 0.166 48.613", "Ti 1.939 1.039 51.080", "Ti 1.932 4.351 52.161", "Ti 3.854 3.508 49.744", "Si 0.008 5.880 51.119", "Si 1.933 2.002 48.684", "Si 1.932 5.345 49.681", "Si 3.856 2.541 52.131", "Ti 3.848 0.161 53.492", "Ti 3.848 3.495 54.625", "Si 1.923 2.001 53.554", "Si 1.923 5.335 54.562", "Ti 5.791 1.040 46.176", "Ti -1.909 4.378 47.307", "Ti 0.008 3.505 44.856", "Si 3.863 5.871 46.235", "Si -1.915 5.334 44.803", "Si 0.012 2.540 47.241", "Ti 0.005 0.166 48.613", "Ti 5.789 1.039 51.080", "Ti -1.917 4.351 52.161", "Ti 0.005 3.508 49.744", "Si 3.858 5.880 51.119", "Si 5.782 2.002 48.684", "Si -1.917 5.345 49.681", "Si 0.007 2.541 52.131", "Ti -0.002 0.161 53.492", "Ti -0.002 3.495 54.625", "Si 5.773 2.001 53.554", "Si -1.926 5.335 54.562"], "doped": ["Si -1.911 3.332 8.179", "Si 0.014 4.444 8.938", "Si 0.012 4.443 11.294", "Si 1.936 5.555 12.082", "Si 1.935 5.554 14.439", "Si -3.840 6.666 15.228", "Si -3.842 6.665 17.587", "Si -3.835 6.666 8.179", "Si 1.939 1.110 8.938", "Si 1.937 1.109 11.294", "Si 3.861 2.221 12.081", "Si 3.860 2.220 14.439", "Si -1.916 3.332 15.226", "Si -1.917 3.332 17.584", "Si 1.939 3.333 8.179", "Si 3.864 4.444 8.939", "Si 3.862 4.443 11.294", "Si -1.913 5.555 12.082", "Si -1.915 5.554 14.439", "Si 0.009 6.666 15.226", "Si 0.008 6.666 17.584", "Si 0.014 6.666 8.179", "Si 5.788 1.110 8.938", "Si 5.787 1.109 11.294", "Si 0.012 2.221 12.082", "Si 0.010 2.220 14.440", "Si 1.934 3.332 15.226", "Si 1.933 3.332 17.584", "H -1.911 3.333 6.684", "H -3.835 6.666 6.684", "H 1.939 3.333 6.684", "H 0.014 6.666 6.684", "Si 1.933 1.110 18.372", "Si 1.932 1.110 20.731", "Si 3.855 2.220 21.525", "Si 3.853 2.220 23.886", "Si -1.917 3.335 24.663", "Si -1.916 3.336 27.022", "Si 0.001 4.441 27.846", "Si 0.000 4.438 30.223", "Si 1.947 5.572 30.947", "Si 0.007 4.443 18.369", "Si 0.006 4.443 20.727", "Si 1.929 5.554 21.514", "Si 1.927 5.554 23.871", "Si -3.846 6.665 24.655", "Si -3.848 6.664 27.011", "Si 1.924 1.111 27.794", "Si 1.920 1.114 30.146", "Si 3.850 2.211 30.934", "Si 5.781 1.110 18.372", "Si 5.779 1.110 20.730", "Si 0.005 2.221 21.514", "Si 0.004 2.220 23.872", "Si 1.924 3.335 24.663", "Si 1.920 3.336 27.021", "Si 3.851 4.441 27.796", "Si 3.849 4.437 30.150", "Si -1.949 5.572 30.947", "Si 3.857 4.442 18.373", "Si 3.855 4.441 20.732", "Si -1.919 5.554 21.514", "Si -1.920 5.554 23.872", "Si 0.003 6.661 24.668", "Si 0.002 6.658 27.029", "Si 5.778 1.112 27.794", "Si 5.780 1.114 30.146", "Si 0.000 2.192 30.982", "Si 1.986 5.578 33.304", "Si 3.849 6.648 34.343", "B 3.847 6.618 36.438", "Si 1.792 1.043 36.886", "Si 3.849 2.231 33.292", "Si -1.914 3.355 34.028", "Si -1.938 3.409 36.361", "Si -0.005 4.338 37.384", "Si -1.987 5.578 33.303", "Si -0.001 6.633 33.980", "Si -0.004 6.538 36.314", "Si 5.899 1.042 36.886", "Si 0.000 2.165 33.350", "Si 1.912 3.355 34.029", "Si 1.932 3.410 36.362", "Si 3.846 4.551 37.241", "Ti 3.851 0.189 38.876", "Ti 1.923 0.982 41.364", "Ti 1.932 4.361 42.398", "Ti 3.849 3.505 39.916", "Si 0.001 5.845 41.338", "Si 1.922 2.006 39.030", "Si 1.923 5.338 39.857", "Si 3.851 2.538 42.322", "Ti 3.850 0.158 43.734", "Si 1.929 2.005 43.799", "Ti -0.002 0.169 38.798", "Ti 5.779 0.982 41.364", "Ti -1.925 4.362 42.398", "Ti 0.000 3.498 39.957", "Si 3.851 5.844 41.315", "Si 5.781 2.010 39.031", "Si -1.920 5.338 39.857", "Si 0.002 2.536 42.342", "Ti 0.000 0.154 43.727", "Si 5.774 2.005 43.799", "Ti 1.932 1.034 46.174", "Ti 1.932 4.377 47.305", "Ti 3.851 3.502 44.851", "Si 0.005 5.866 46.230", "Si 1.927 5.328 44.797", "Si 3.854 2.537 47.235", "Ti 3.850 0.162 48.612", "Ti 1.933 1.040 51.079", "Ti 1.927 4.350 52.161", "Ti 3.850 3.506 49.743", "Si 0.003 5.879 51.118", "Si 1.928 1.999 48.681", "Si 1.927 5.344 49.680", "Si 3.853 2.540 52.130", "Ti 3.848 0.161 53.492", "Ti 3.848 3.495 54.625", "Si 1.923 2.001 53.555", "Si 1.923 5.335 54.562", "Ti 5.782 1.035 46.174", "Ti -1.918 4.377 47.305", "Ti 0.001 3.501 44.856", "Si 3.854 5.867 46.228", "Si -1.921 5.328 44.797", "Si 0.005 2.537 47.237", "Ti 0.000 0.162 48.612", "Ti 5.783 1.040 51.079", "Ti -1.922 4.349 52.161", "Ti 0.000 3.505 49.744", "Si 3.853 5.879 51.118", "Si 5.777 1.999 48.681", "Si -1.922 5.344 49.680", "Si 0.003 2.540 52.131", "Ti -0.002 0.161 53.492", "Ti -0.002 3.495 54.625", "Si 5.773 2.001 53.555", "Si -1.926 5.335 54.562"]}, "notes_on_the_results": {"warnings": ["On some of the other sites r²SCAN's Fermi level reaches a band edge, which limits their shifts.", "In r²SCAN a site about halfway to the interior of Si differs from the like site there by −0.15 eV, so that reference depends on its depth or its neighbours.", "In r²SCAN the segregation energy from Si changes by +0.27 eV at the lower density, so the main value isn't a lone dopant's.", "Inside TiSi, r²SCAN puts B 0.44 eV lower as an interstitial, so the main value from there isn't counted from its lowest site."]}, "run_times": ["r²SCAN relaxation in our DFT code, 28 runs (140 to 141 atoms): 129 to 423 s each on 16 vCPUs (AMD EPYC).", "search of the dopant's sites with the learned potential PET-MAD (140 atoms): 361 s on 16 vCPUs (Intel Xeon).", "r²SCAN single point in our DFT code, 27 runs (2 to 141 atoms): 3 to 807 s each on 16 vCPUs (AMD EPYC, Intel Xeon).", "HSE06 single point in our DFT code, 12 runs (140 atoms): 179 to 506 s each on 32 vCPUs (AMD EPYC).", "r²SCAN relaxation in our DFT code, 4 runs (560 atoms): 638 to 1,803 s each on 60 vCPUs (Intel Xeon).", "r²SCAN single point in our DFT code, 4 runs (560 atoms): 340 to 1,557 s each on 60 vCPUs (AMD EPYC, Intel Xeon).", "r²SCAN band edges of a bulk crystal in our DFT code, 2 runs (2 atoms): 5 s each on 16 vCPUs (AMD EPYC).", "HSE06 band edges of a bulk crystal in our DFT code (2 atoms): 7 s on 16 vCPUs (AMD EPYC)."]}